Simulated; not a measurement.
{"formula": "Au3Bi2Sb", "space_group": "Cmcm", "property": "electric field gradients and quadrupole couplings", "method": {"name": "r²SCAN+rVV10", "program": "dft", "known_error": "These runs use's own PAW data, which differ from the ground state's."}, "notes": ["Spin–orbit coupling is left out, which can move the gradients at and beside Au, Bi and Sb. In our tests it moved some heavy elements' by next to nothing, and Bi's in Bi₂Se₃ by over half."], "caution": "Some of these results are doubtful; see the notes after them.", "structure": {"cell": {"a": 13.646, "b": 7.757, "c": 5.558}, "sites": [["Au", "4a", 0, 0, 0], ["Au", "8e", 0.3468, 0, 0], ["Bi", "8g", 0.1723, 0.1607, 0.25], ["Sb", "4c", 0, 0.6761, 0.25]], "relaxed_in": "r²SCAN+rVV10", "starting_structure": "a calculated one from the Alexandria database"}, "values": {"sites": {"Au1": {"Vzz_1e21_V_per_m2": -10.9, "asymmetry": 0.47, "isotope": "197Au", "quadrupole_coupling_size_MHz": 144, "highest_NQR_line_MHz": 74.4}, "Au2": {"Vzz_1e21_V_per_m2": -10.6, "asymmetry": 0.11, "isotope": "197Au", "quadrupole_coupling_size_MHz": 141, "highest_NQR_line_MHz": 70.5}, "Bi": {"Vzz_1e21_V_per_m2": 5.61, "asymmetry": 0.76, "Vzz_axis": "at 68° to its shortest bond (to Au)", "isotope": "209Bi", "quadrupole_coupling_size_MHz": 57.3, "highest_NQR_line_MHz": 9.09}, "Sb": {"Vzz_1e21_V_per_m2": -3.93, "asymmetry": 0.38, "isotope": "121Sb", "quadrupole_coupling_size_MHz": 51.6, "highest_NQR_line_MHz": 15.1}}}, "ground_state": {"method": "r²SCAN+rVV10", "program": "dft", "energy_above_hull_meV_per_atom": 19, "magnetic_order": "none"}, "notes_on_the_results": {"notes": ["The gradients are for atoms at rest. Vzz is the tensor's principal value of largest size. A coupling is the size of eQVzz/h, for the isotope's tabulated quadrupole moment Q (Stone, IAEA, INDC(NDS)-0833, 2021, and for Bi arXiv:2503.19488). A site's number counts its element's sites in the structure's order.", "At Bi, a coarser mesh of k-points changes the gradient by 13%.", "By Löwdin's projections in the DFT code, Bi's p orbital along the axis of Vzz holds 1.09 electrons, and the two across it 1.09 each on average. These counts move charge from anions to cations, so they compare only between sites with like neighbours, and to about 0.03 electron. In our tests an imbalance of under 0.2 electron followed the gradient poorly.", "The gradient at Au1 and Au2 is less sure than the known error says. Those of linear gold(I) were 11 to 38% too small, and those of square-planar gold(III) up to 1.9 mm/s off, most of all where the measured one is near zero.", "At Au1, Au2 and Sb, a coarser mesh of k-points may change the gradient by up to a quarter, or by 0.04 × 10²¹ V/m² where it is small."]}, "run_times": {"this_property": ["r²SCAN+rVV10 single point with electric field gradients (12 atoms, 640 k-points): 91 s on 4 vCPUs (Intel Xeon).", "r²SCAN+rVV10 single point with electric field gradients on a coarser k-mesh as a check (12 atoms, 320 k-points): 38 s on 4 vCPUs (Intel Xeon).", "r²SCAN+rVV10 single point (12 atoms, 320 k-points): 19 s on 16 vCPUs (AMD EPYC).", "Together these used 14 vCPU-minutes."]}}